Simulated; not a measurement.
{"formula": "Rb5US5", "space_group": "C2/m", "property": "effective masses", "method": {"name": "r²SCAN+rVV10 without spin–orbit coupling or phonons, as the bare bands' conductivity masses, averaged over each edge's carriers at 300 K", "program": "The DFT code and BoltzTraP2 26.3.1"}, "notes": ["A carrier's mass is the harmonic mean over directions.", "The distance to the next band is the least at one k-point, among the states within 0.1 eV of the edge.", "The masses are averaged over magnetic domains.", "The moments are held in their order, which a real crystal may have lost at 300 K. Another order, even of nearly the same energy, can halve or double a heavy mass.", "Values are capped at 50 mₑ. A heavier mass is only rough, and the interpolation's noise can make it far too light.", "In reality an actinide's 5f bands are much changed by spin–orbit coupling and by correlation, which are left out, so the figures for any edge that is made of them are only a rough guide.", "The remaining notes are on the crystal's structure and ground state.", "A partly filled 5f shell has several states in r²SCAN, and a calculation can end in one that is up to 0.1 eV per atom above the lowest, with another gap and another ranking of the magnetic orders.", "The ground state's moments on uranium are the spins alone, without the orbital moments that spin–orbit coupling brings. The real moments on uranium, and their order, may be quite different, or they may vanish.", "r²SCAN puts the filled 5f levels of uranium too high and the empty ones too low, so the real gap may be much wider than r²SCAN's.", "With spin–orbit coupling a gap in r²SCAN+rVV10 is usually too narrow, so it needn't be nearer the real one than the gap without.", "r²SCAN+rVV10 can choose the wrong magnetic order, or give one to a crystal that really has none."], "caution": "Some of these results are doubtful; see the notes after them.", "structure": {"cell": {"a": 15.036, "b": 5.996, "c": 8.791, "beta": 111.03}, "sites": [["Rb", "2a", 0, 0, 0], ["Rb", "4i", 0.2971, 0, 0.1976], ["Rb", "4i", 0.3309, 0, 0.6745], ["U", "2c", 0, 0, 0.5], ["S", "2d", 0, 0.5, 0.5], ["S", "4i", 0.1302, 0, 0.3734], ["S", "4i", 0.1338, 0, 0.7902]], "relaxed_in": "r²SCAN+rVV10", "starting_structure": "a calculated one from the Alexandria database"}, "values": {"electron_mass_mₑ": 7.2, "electron_masses_by_direction_mₑ": {"along b": 2.4, "at 11° from [101]": "over 50", "at 20° from [10−1]": "over 50"}, "electron_density_of_states_mass_mₑ": 9.5, "effective_density_of_conduction_states_at_300_K_per_cm3": 7.4e+20, "distance_to_the_next_conduction_band_of_its_spin_eV": 0.12, "hole_mass_mₑ": "over 50", "hole_masses_by_direction_mₑ": {"along a": "over 50", "along b": "over 50", "normal to the ab plane": "over 50"}, "hole_density_of_states_mass_mₑ": 22, "effective_density_of_valence_states_at_300_K_per_cm3": 2.6e+21, "distance_to_the_next_valence_band_of_its_spin_eV": 0.28}, "ground_state": {"method": "r²SCAN+rVV10", "program": "dft", "energy_above_hull_meV_per_atom": 59, "magnetic_order": "antiferromagnetic"}, "notes_on_the_results": {"notes": ["Electrons: 2.42 mₑ along b, 310 at 11° from [101] and 630 at 20° from [10−1], with a harmonic mean of 7.19. Their density-of-states mass, with all bands and valleys, is 9.54 mₑ. At the edge's own wavevector, the next band of its spin lies 0.25 eV higher. Among the states within 0.1 eV of the edge, that vertical distance falls to about 0.12 eV.", "Holes: 30000 mₑ along a, over 100000 along b and over 100000 normal to the ab plane, with a harmonic mean of 68000. Their density-of-states mass, with all bands and valleys, is 22.3 mₑ. At the edge's own wavevector, the next band of its spin lies 0.38 eV lower. Among the states within 0.1 eV of the edge, that vertical distance falls to about 0.28 eV.", "The gap of these bands, 1.30 eV, is well under HSE06's, 2.51, so their edges may be other states than the real ones, or have other shapes.", "The magnetic cell is twice as large as the crystal's primitive cell. That folds the bands, so the next band can be the same one, brought from another wavevector."], "on_the_method": {"known_error": "We have no test on magnets or on bands as narrow as its electrons' and holes', whose masses depend strongly on the functional, and whose real carriers often hop as small polarons."}}, "run_times": {"this_property": ["r²SCAN+rVV10 single point with band energies, 5 runs (22 atoms, 60 k-points, spin-polarised): from 76 s (bands at 1 k-point) to 4.1 min (bands at 320 k-points) on 16 vCPUs (Intel Xeon), summing to 14 min.", "BoltzTraP2, band interpolation and Boltzmann transport (22 atoms, 18 bands, 264 irreducible k-points): 5 s on 4 vCPUs (AMD EPYC).", "Together these used 3.8 vCPU-hours."]}}